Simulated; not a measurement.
{"formula": "Ca2Rh2Ga3", "space_group": "C2/m", "property": "Bader charges", "method": {"name": "r²SCAN, with Bader's analysis of the density", "program": "our DFT code", "known_error": "In our tests on over 100 crystals, our DFT code's and VASP's mean charges of an element differed by 0.01 e in the median, and by about 0.3 e at most, in perchlorates, where our DFT code's match a calculation with all the electrons."}, "notes": ["Sites are numbered by element in the order of the structure's list, and are given only where an element's atoms differ by 0.05 e or more.", "A Bader charge is not an oxidation state: in a salt it's usually smaller, and in an alloy it also counts how the atoms share the space.", "Our own script averages the atoms' charges, and gives any maximum of the density on a bond between two like atoms of a non-metal or metalloid to those atoms.", "Electrons between the atoms, as in an electride, count as an atom's unless the density has a maximum there."], "values": {"mean_charges_e": {"Ca": 1.36, "Rh": -1.24, "Ga": -0.08}, "charges_of_unlike_sites_e": {"Ga1": 0.04, "Ga2": -0.14}, "mean_basin_volumes_Å3": {"Ca": 14.2, "Rh": 24.3, "Ga": 19.6}}, "structure": {"cell": {"a": 10.449, "b": 3.945, "c": 7.321, "beta": 115.77}, "sites": [["Ca", "4i", 0.359, 0, 0.2327], ["Rh", "4i", 0.3732, 0, 0.7938], ["Ga", "2a", 0, 0, 0], ["Ga", "4i", 0.149, 0, 0.4455]], "relaxed_in": "r²SCAN", "starting_structure": "a calculated one from the Open Quantum Materials Database"}, "ground_state": {"method": "r²SCAN", "program": "our DFT code", "energy_above_hull_meV_per_atom": 16, "magnetic_order": "none"}, "run_times": {"this_property": ["Our DFT code, r²SCAN single point with Bader charges (7 atoms, 735 k-points): 15 s on 16 vCPUs (AMD EPYC)."]}}